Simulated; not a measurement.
{"film": "amorphous In₂O₃", "defect": "none", "method": "Plane-wave PAW DFT in VASP 6.6.1, with the potentials In_d, Ga_d_GW, Zn, O and H, at 450 eV, in a periodic amorphous cell of about 72 metal atoms, made self-consistent at the one k-point (¼, ¼, ¼). Each run begins with a rough one in PBEsol, which in a charged cell gives a BRMIX warning, as it starts from neutral atoms. Every run is a single point at a structure that r²SCAN relaxed in our DFT code, in a cell that a learned potential had quenched. r²SCAN and LAK are meta-GGAs, and HSE06 is a screened hybrid. A quadrupole coupling, as NMR sees it, is C_Q = eQV_zz/h, where V_zz is the largest principal value in size of the electric field gradient at the nucleus, with the atoms at rest and no spin. η is that tensor's asymmetry, from 0 to 1, and near 1 the sign of C_Q means little. Q is 2.85783 for ²H, −25.58 for ¹⁷O, 772 for ¹¹⁵In, 107 for ⁷¹Ga and 122 for ⁶⁷Zn, in mb (Pyykkö, Mol. Phys. 116, 1328, 2018), the last good to 8%. The cores are frozen, so their polarisation is left out. Semicore r²SCAN frees the s and p shells under the metals' d shells, with their _sv_GW potentials at 520 eV. In, Ga and Zn count as bonded to O within 2.65, 2.35 and 2.5 Å, and to H within 2.45, 2.2 and 2.25, and H to O within 1.3.", "film's_making": "The film is modelled by 7 cubic, periodic and stoichiometric cells of 180 atoms, with no surface and no hydrogen of their own. A learned potential cooled each from a melt, at 30 K/ps from 1,900 to 700 K, at no pressure. Most compositions were cooled more slowly, but those like this one then tend to crystallise. 5 more of this film's cells were dropped for beginning to crystallise. r²SCAN relaxed the cells to zero pressure, though a cube keeps a shear stress of about 1 GPa, and aged them: it put a vacancy (neutral, and +2) or a proton at each O, or a hydride beside each metal atom, relaxed, undid that and relaxed again, and kept any form that was over 0.04 eV lower with no O–O or metal–metal bond. A wider search can still find lower ones. A sputtered or ALD film isn't made so, and its structure may differ.", "known_errors": "Against PySCF's r²SCAN with all electrons in 11 small molecules, the gradients at In, Ga and Zn were on average 10 to 12% too small with the usual potentials, and 2 to 4% with semicore ones, which free the next s and p shells. With either they were about 4% too small at O, and 3% too large at H. In four cells of amorphous InGaZnO₄, semicore potentials raised In's by 10%, Ga's by 9% and Zn's by 4%. No value here is corrected for that. In five defects' cells with the usual potentials, a cutoff of 600 eV or four k-points moved an element's in r²SCAN by under 1% on average. No larger cell was tried, and no second code has repeated a film.", "lab_check": "Against seven measured couplings of Zn, Ga and O in crystalline oxides and hydroxides, r²SCAN's median miss was 20%, which misses our bar of 15%, LAK's 20% and HSE06's 18%. r²SCAN's were 20 to 26% too small at three Ga, 43% at the one Zn, and up to 17% too large at three O. With semicore potentials, which we tried afterwards, its median miss was 18%. We found none at In or H, or in a film.", "summary_of": "Quadrupole couplings", "density_g/cm³": 6.77, "cells": 7, "the mean size of ¹¹⁵In's C_Q over a cell's atoms, in MHz": {"values": 7, "mean": {"r²SCAN": 196, "LAK": 195, "HSE06": 207, "semicore r²SCAN": 212}, "standard_deviation": {"r²SCAN": 5, "LAK": 4, "HSE06": 5, "semicore r²SCAN": 6}, "least": {"r²SCAN": 190, "LAK": 189, "HSE06": 200, "semicore r²SCAN": 204}, "most": {"r²SCAN": 203, "LAK": 201, "HSE06": 214, "semicore r²SCAN": 221}}, "the mean size of ¹⁷O's C_Q over a cell's atoms, in MHz": {"values": 7, "mean": {"r²SCAN": 3.08, "LAK": 2.85, "HSE06": 3.26, "semicore r²SCAN": 3.07}, "standard_deviation": {"r²SCAN": 0.14, "LAK": 0.12, "HSE06": 0.15, "semicore r²SCAN": 0.14}, "least": {"r²SCAN": 2.92, "LAK": 2.71, "HSE06": 3.09, "semicore r²SCAN": 2.91}, "most": {"r²SCAN": 3.32, "LAK": 3.07, "HSE06": 3.51, "semicore r²SCAN": 3.3}}}